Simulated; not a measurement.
{"formula": "Ba4Ga6O12S", "space_group": "I-43m", "property": "lattice thermal conductivity", "of": {"temperature_K": 600}, "method": {"name": "the phonons' Boltzmann equation with three-phonon, four-phonon and isotope scattering, and wave-like tunnelling between branches, on forces from r²SCAN", "program": "The DFT code, phono3py 4.13 and FourPhonon 1.3, with our own scripts for the force constants", "known_error": "In our tests near 300 K, some in PBEsol, crystals that were too anharmonic for this method or had imaginary modes came out at 0.3 to 4 times the measured value."}, "notes": ["The crystal is taken as perfectly ordered, and any mixing of its elements on one kind of site, as in a solid solution, would usually lower the conductivity, and greatly if their masses differ widely.", "Wavevectors q are in the reciprocal axes of the conventional cell.", "The remaining notes are on the crystal's structure and ground state.", "The gap in r²SCAN is typically 20 to 30% too narrow, by our tests."], "caution": "Some of these results are doubtful; see the notes after them.", "values": {"conductivity_W_per_m_K": null}, "structure": {"cell": {"a": 9.729}, "sites": [["Ba", "8c", 0.1849, 0.1849, 0.1849], ["Ga", "12d", 0.25, 0.5, 0], ["O", "24g", 0.1577, 0.1577, 0.4543], ["S", "2a", 0, 0, 0]], "relaxed_in": "r²SCAN", "starting_structure": "a calculated one from the Open Quantum Materials Database"}, "ground_state": {"method": "r²SCAN", "program": "dft", "energy_above_hull_meV_per_atom": 40, "magnetic_order": "none"}, "notes_on_the_results": {"notes": ["The conductivity isn't settled, since at 600 K the calculated widths of its phonons are on average 13.6% of their frequencies, and we trust this perturbation theory only up to 8%. Without four-phonon scattering, whose calculated rates are unsure once they are so high, the mean width would be 8.0%. The fitted force constants give no imaginary phonon.", "The solution itself came to 0.79 W/(m K), as a mean over directions. That and the figures below may be far off, and count as no values. In our tests, crystals that were too anharmonic mostly came out at 0.4 to 0.9 times their measured conductivities, but CuI at 4 times. The force constants were fitted to the forces in 48 randomly displaced supercells, with Born charges found by perturbation theory with r²SCAN.", "The heat capacity is 1.93 MJ/(m³ K). In displacements as large as classical thermal motion's, the cubic forces are 24% of the harmonic ones. The strongest bonds set that figure, which says little of a loosely held atom. Over all the modes, most of which carry little heat, the phonons' widths are on average 13.6% of their frequencies, and would be 8.0% without four-phonon scattering. Four-phonon collisions make 32% of the scattering of those that carry the heat.", "Half of the heat is carried by phonons below 35 cm⁻¹, and nine tenths below 254, in a spectrum that reaches 831 and whose widest gap runs from 506 to 672. Half is carried by free paths of over 8.0 nm, in modes that hold 0.35% of the heat capacity. Half is carried by phonons that are faster than 2.0 km/s, and half by those that live longer than 2.5 ps. These medians follow whichever modes still carry the heat, so more scattering can raise them.", "By frequency, in steps of 50 cm⁻¹ from zero, the shares of the heat are 65, 11, 4, 4, 6, 3, 1, 1 and 1%, with 4% above 450. By branch, counted from the lowest at each wavevector, the first 6 carry 21, 29, 17, 1, 1 and 1%, and the other 63 together 31%.", "These are the 8 modes with the largest shares of the heat on this mesh of 343 wavevectors, each with its number of equivalent wavevectors, its frequency, speed and lifetime, and their joint share: branch 2 at q = (1/7, 1/7, 0), ×12, 19 cm⁻¹, 2.5 km/s, 13 ps, 15.5%; branch 3 at q = (1/7, 1/7, 0), ×12, 35 cm⁻¹, 4.9 km/s, 2.7 ps, 11.7%; branch 1 at q = (1/7, 1/7, 0), ×12, 14 cm⁻¹, 2.0 km/s, 12 ps, 9.6%; branch 2 at q = (2/7, 1/7, 1/7), ×24, 30 cm⁻¹, 2.3 km/s, 3.8 ps, 5.4%; branch 3 at q = (2/7, 0, 0), ×6, 47 cm⁻¹, 4.4 km/s, 2.5 ps, 3.7%; branch 1 at q = (2/7, 1/7, 1/7), ×24, 27 cm⁻¹, 1.9 km/s, 3.5 ps, 3.6%; branch 2 at q = (2/7, 0, 0), ×6, 26 cm⁻¹, 2.5 km/s, 5.0 ps, 2.4%; branch 1 at q = (2/7, 0, 0), ×6, 26 cm⁻¹, 2.5 km/s, 5.0 ps, 2.4%. The modes nearest Γ also stand for the longer waves that the mesh misses, so their shares, and those of the lowest frequencies, depend on the mesh. The four-phonon rates are sampled at random, so the lifetime and share of a mode that is scattered mostly that way can be far off.", "It would be 22% higher without four-phonon scattering, the same with one isotope of each element, and the same by relaxation times. Tunnelling between modes gives 61% of it, or 0.49 W/(m K), which is left out of the shares of the heat above. Our own correction for the longest sound waves, which phono3py's mesh samples poorly, gives 7% of the conductivity. In grains of 100 nm, whose walls scatter every phonon, it is 0.76 W/(m K), or 96% as much. That includes 0.49 W/(m K) of tunnelling, which was calculated again with the walls' scattering added to the modes' widths. Of the heat in those grains, tunnelling aside, half is carried below 37 cm⁻¹ and nine tenths below 267, and the lowest three branches carry 62%. Tunnelling isn't calculated again for the mean values without four-phonon scattering and with one isotope of each element, but is held at 0.49 W/(m K).", "By the fitted force constants, the lowest optical mode at Γ is 50 cm⁻¹, with 63% of its kinetic energy on Ba, 21% on O and 15% on Ga; and the lowest mode of the waves that double the cell, at N, is 36 cm⁻¹, with 61% of its kinetic energy on Ba, 15% on O and 15% on Ga. Under 40 cm⁻¹ the fit can be off by tens of cm⁻¹, and can hide a weak instability. A mode can be low because its atoms are heavy, so these shares needn't show which atom is held most loosely.", "At 600 K its phonons are strongly damped. Heat then also shifts their frequencies, which is left out, and can change the value by a third or more.", "A separate calculation of its harmonic spectrum, by frozen waves, found no imaginary mode at its own wavevectors."]}, "run_times": {"this_property": ["Drawing of randomly displaced supercells: 1 s on 4 vCPUs (AMD EPYC).", "r²SCAN single point, 4 runs (69 atoms, 2 k-points): 20 to 21 s each on 4 vCPUs (AMD EPYC), summing to 83 s.", "r²SCAN single point, 48 runs: from 9 s (92 atoms, 2 k-points) to 26 s (115 atoms, 4 k-points) on 16 vCPUs (AMD EPYC), summing to 13 min.", "r²SCAN DFPT permittivity and Born charges with their ground state (23 atoms, 32 k-points, further k-points of its own for the field's response): 19 s on 16 vCPUs (AMD EPYC).", "phono3py and FourPhonon, phonon Boltzmann transport with three-phonon scattering and randomly sampled four-phonon processes, after a fit of force constants to given forces (23 atoms, 343 three-phonon q-points): 2.0 min on 16 vCPUs (AMD EPYC).", "Together these used 4.1 vCPU-hours."]}}